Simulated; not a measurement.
{"formula": "Cs4ThMo4O16", "space_group": "P2/c", "property": "orbital make-up of the electronic states", "method": {"name": "r²SCAN, with Löwdin's projections of the states", "program": "our DFT code", "known_error": "In our tests on 61 crystals, our DFT code and VASP agreed within 0.05 eV on a centre and 1 point on a share nine times in ten, but another choice of orbitals often changes a share by 10 to 60% of itself, and typically moves a centre by 0.1 eV, or by 0.3 for an early metal's d and 0.7 for a metal's p."}, "notes": ["Our DFT code projects the states on free atoms' orbitals, made orthogonal by Löwdin's method, and our own script averages over energy, so counts and shares are approximate.", "A shell's centre is the mean energy of the middle 80% of its filled states, over all its element's atoms, and its marks are the means around their 10% and 90% points. Its count includes its share of the bonds, so a formally empty shell has one too.", "What a shell has below the lowest energy that is counted, as in the 2s bands of N, O and F, is left out, so its count can be short.", "Energies are from the valence-band top, and states are counted down to −12 eV, or −17 for Cs 5p. A shell may have gaps between its marks, so its centre is a mean and needn't be a level. Weight in a distant band can pull a mark far out, and the centre too.", "The shares of the highest filled and the lowest empty state are means over any states that are degenerate with them. Those within 0.3 eV can differ, since a flatter band nearby can outweigh that state.", "In reality the 5f states of Th are much changed by spin–orbit coupling and by correlation, which are left out, so their figures are only a rough guide.", "The rest of the states lies in shells that aren't named, such as most elements' outer s, or in no orbital, as between the atoms. Most metals' empty p shells aren't projected on, so their neighbours' counts and shares take in part of that weight.", "The empty d shell of Cs isn't projected on, so the other atoms' shares take in part of that weight.", "The d shell of Th is wide enough to take in part of the neighbours' states, so its weight in the filled states can be too high.", "The f shell of Th is empty in the free atom, so its count is mixed in from other states, and its weight in the filled states depends much on the projection.", "r²SCAN puts the empty f levels of Th too low, so their share of the lowest empty states can be too high.", "These states are calculated without spin–orbit coupling, which would split Cs 5p, Th 5f and Th 6d.", "The remaining notes are on the crystal's structure and ground state.", "In a wide-gap oxide of Ti, V, Nb, Ta, Mo or W, the gap in r²SCAN is typically 0 to 15% below the measured edge of absorption, by our tests."], "values": {"filled_shells": {"Cs 5p": {"electrons_per_atom": 5.9, "centre_eV": -5.75, "lower_mark_eV": -6.1, "upper_mark_eV": -4.7}, "Th 6d": {"electrons_per_atom": 1.3, "centre_eV": -3.16, "lower_mark_eV": -4.5, "upper_mark_eV": -1.2}, "Th 5f": {"electrons_per_atom": 0.6, "centre_eV": -1.92, "lower_mark_eV": -3.9, "upper_mark_eV": -0.5}, "Mo 4d": {"electrons_per_atom": 3.4, "centre_eV": -3.3, "lower_mark_eV": -4.3, "upper_mark_eV": -2.5}, "O 2p": {"electrons_per_atom": 4.8, "centre_eV": -1.66, "lower_mark_eV": -3.9, "upper_mark_eV": -0.2}}, "shares_within_0.3_eV_of_the_valence_band_top_percent": {"O 2p": 97, "the rest": 2}, "shares_within_0.3_eV_of_the_conduction_band_bottom_percent": {"Mo 4d": 52, "O 2p": 30, "Th 5f": 7, "Th 6d": 5, "the rest": 6}, "shares_of_the_highest_filled_state_percent": {"O 2p": 99, "the rest": 1}, "shares_of_the_lowest_empty_state_percent": {"Mo 4d": 53, "O 2p": 27, "Th 6d": 13, "Th 5f": 1, "the rest": 6}}, "structure": {"cell": {"a": 12.74, "b": 6.637, "c": 11.504, "beta": 90.08}, "sites": [["Cs", "4g", 0.2105, 0.2493, 0.0823], ["Cs", "4g", 0.4491, 0.2361, 0.4172], ["Th", "2e", 0, 0.7553, 0.25], ["Mo", "4g", 0.0976, 0.2558, 0.4195], ["Mo", "4g", 0.3221, 0.2795, 0.7495], ["O", "4g", 0.0144, 0.4556, 0.3724], ["O", "4g", 0.0538, 0.1601, 0.5559], ["O", "4g", 0.098, 0.0591, 0.3144], ["O", "4g", 0.18, 0.319, 0.7502], ["O", "4g", 0.2239, 0.345, 0.4363], ["O", "4g", 0.3567, 0.0694, 0.6651], ["O", "4g", 0.3691, 0.2403, 0.8913], ["O", "4g", 0.3804, 0.4955, 0.69]], "relaxed_in": "r²SCAN", "starting_structure": "a measured one from the Crystallography Open Database"}, "ground_state": {"method": "r²SCAN", "program": "our DFT code", "energy_above_hull_meV_per_atom": 0, "magnetic_order": "none"}, "notes_on_the_results": {"notes": ["The highest energy at which Cs 5p holds most of the states is −5.27 eV, and the next band begins 0.65 eV above that."]}, "run_times": {"this_property": ["Our DFT code, r²SCAN single point with density of states (50 atoms, 36 k-points, 225-point k-mesh for the density of states): 3.7 min on 16 vCPUs (AMD EPYC)."]}}